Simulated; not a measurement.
{"formula": "Ti4Ni3Rh2", "space_group": "C2/m", "property": "plasma frequency and Fermi velocity", "method": {"name": "r²SCAN", "program": "The DFT code and BoltzTraP2 26.3.1", "known_error": "In our tests on 28 metals, its plasma frequencies missed the measured ones by 13% in the median and were mostly too high, most of all in the magnets Fe and FeSn, at 1.7 and 2.6 times the measured."}, "notes": ["BoltzTraP2 interpolated the bands from 9576 irreducible k-points. The sums over the Fermi surface are at 300 K, without spin–orbit coupling. The plasma frequency is Drude's, unscreened. All electrons are taken to have one mean free path λ, which isn't calculated. Correlations that make electrons heavier are left out.", "These are the figures of the magnetic order that is given, and can change much with that order."], "caution": "The crystal's structure or ground state is in some doubt; see the notes after the results.", "structure": {"cell": {"a": 8.081, "b": 3.847, "c": 8.059, "beta": 102.64}, "sites": [["Ti", "4i", 0.0354, 0, 0.3438], ["Ti", "4i", 0.3399, 0, 0.1162], ["Ni", "2a", 0, 0, 0], ["Ni", "4i", 0.3425, 0, 0.4455], ["Rh", "4i", 0.3184, 0, 0.7798]], "relaxed_in": "r²SCAN", "starting_structure": "a calculated one from the Alexandria database"}, "values": {"plasma_frequency_eV": 2.66, "rms_fermi_velocity_1e5_m_per_s": 2.13, "resistivity_times_mean_free_path_1e-16_ohm_m2": 16.9, "lowest_plasma_frequency_eV": 2.33, "highest_plasma_frequency_eV": 3.09, "resistivity_times_mean_free_path_along_best_axis_1e-16_ohm_m2": 12.7, "resistivity_times_mean_free_path_along_worst_axis_1e-16_ohm_m2": 22.3, "spin_polarisation_of_current_percent": -3}, "ground_state": {"method": "r²SCAN", "program": "dft", "energy_above_hull_meV_per_atom": 95, "magnetic_order": "ferromagnetic", "kind_of_order_is_decided_in_this_method": false}, "notes_on_the_results": {"notes": ["The plasma frequency is 3.09 eV at 9° from [10−1], 2.49 at 9° from [101] and 2.33 along b, with a root mean square of 2.66.", "The resistivity times λ is 12.7 × 10⁻¹⁶ Ω m² at 14° from [10−1], 18.6 at 14° from [101] and 22.3 along b, with a harmonic mean of 16.9.", "The mean plasma frequency is 1.85 eV for the majority spin and 1.91 eV for the minority spin, which add in squares. In these sums the two spins have 0.52 and 0.29 states per eV and atom, with root-mean-square velocities of 1.85 and 2.54 × 10⁵ m/s. With one relaxation time, the current's spin polarisation is 3%, in favour of the minority spin.", "The remaining notes are on the crystal's structure and ground state.", "The magnetic order is undecided, since the lowest states are too close to rank with confidence. DFT often gives a metal weak moments that the real one lacks, so this one's may not be real."]}, "run_times": {"this_property": ["r²SCAN single point with band energies, 33 runs (9 atoms, 784 k-points, spin-polarised): from 21 s (bands at 563 k-points) to 89 s (bands at 509 k-points) on 16 vCPUs, summing to 26 min.", "BoltzTraP2, band interpolation and Boltzmann transport, 3 runs (9 atoms, 13 bands): from 5 s (164 irreducible k-points) to 14 s (1,214 irreducible k-points) on 4 vCPUs (Intel Xeon), summing to 25 s.", "BoltzTraP2, band interpolation and Boltzmann transport, 2 runs (9 atoms, 13 bands): 29 s (3,562 irreducible k-points) and 4.5 min (9,576 irreducible k-points) on 32 vCPUs (AMD EPYC).", "Together these used 9.6 vCPU-hours."]}}